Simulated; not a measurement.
{"formula": "U2Co3Si", "space_group": "P6_3/mmc", "property": "optical response and colour of a metal", "method": {"name": "r²SCAN", "program": "dft", "known_error": "In our tests on 21 metals, its reflectance near 633 nm missed the measured one by 4 percentage points in the median, but by 19 to 28 in copper, TiN and AuAl₂, and in an earlier test by 38 in VN."}, "notes": ["The spectrum is that of independent particles, without local fields or spin–orbit coupling. The free electrons' damping isn't calculated, but taken as 0.1 eV. The transitions between bands are smeared by 0.1 eV, and their lifetimes, which would smooth peaks and dips, are left out.", "A reflectance is a flat surface's at normal incidence, and the colour is that of its mirror reflection in daylight. They and ε are means over polarisations. The film is free-standing and has that mean ε, and the sunlight is AM1.5G. The sphere is far smaller than the wavelength, and a value for a range is a mean over photon energy.", "These are the figures of the magnetic order that is given, and can change much with that order. The plasma energy and colour can be far off if the moments are false. Correlation, which makes the electrons of a narrow f band heavier, is left out, so the real plasma energies are probably lower. r²SCAN misplaces the f levels of uranium, so the transitions from or to them are unreliable.", "The lowest plasmon is taken as the first energy at which ε₁ rises through zero with an ε₂ under 2, or under 5 if that zero is sharp. The strongest peak of energy loss can lie far higher. Over 8 eV ε₁ often grazes zero, so the plasmon can be many eV wide, and another zero could have counted. Its energy hasn't been tested against measurement.", "The remaining notes are on the crystal's structure and ground state.", "A partly filled 5f shell has several states in r²SCAN, and a calculation can end in one that is up to 0.1 eV per atom above the lowest, with another gap and another ranking of the magnetic orders. In our tests, r²SCAN's volumes for metals with moments on uranium ran from 4% too small to 7% too large.", "DFT can miss strong correlation in the 5f bands of uranium, so the real states at the Fermi level may be quite different.", "r²SCAN can give a metal moments that are too large, or that the real one lacks, and can choose the wrong order."], "caution": "The crystal's structure or ground state is in some doubt; see the notes after the results.", "values": {"unscreened_plasma_energy_of_free_electrons_eV": 2.96, "least_unscreened_plasma_energy_over_polarisations_eV": 2.29, "polarisation_of_plasmon_and_onset": "along c", "lowest_plasmon_eV": 17.78, "interband_onset_eV": null, "reflectance_percent": {"450 nm": 57, "550 nm": 61, "633 nm": 63, "650 nm": 63}, "permittivity_at_633_nm": {"ε1": 2.2, "ε2": 39}, "interband_ε2": {"0.5 eV": 55, "0.75 eV": 45, "1 eV": 50, "1.25 eV": 46, "1.5 eV": 42, "2 eV": 38, "3 eV": 22, "5 eV": 12}, "colour_CIELAB": {"L*": 82, "a*": 1, "b*": 3, "C*": 3}, "sunlight_absorbed_by_an_opaque_piece_percent": 38, "daylight_through_a_10_nm_film_percent": 13, "width_of_hyperbolic_range_eV": 0.0, "absorption_of_a_small_sphere_in_water_um2_per_um3": {"400 to 700 nm": 9.4, "700 to 1350 nm": 2.7}, "mean_interband_ε2_from_800_to_2500_nm": 46}, "structure": {"cell": {"a": 5.134, "c": 7.396}, "sites": [["U", "4f", "1/3", "2/3", 0.0737], ["Co", "6h", 0.8323, 0.6646, 0.25], ["Si", "2a", 0, 0, 0]], "relaxed_in": "r²SCAN", "starting_structure": "a calculated one from the Materials Project"}, "ground_state": {"method": "r²SCAN", "program": "dft", "energy_above_hull_meV_per_atom": 0, "magnetic_order": "antiferromagnetic"}, "notes_on_the_results": {"notes": ["The free electrons' plasma energy is 2.96 eV (2.3 across c and 4.0 along c). The plasmon is given for light polarised along c, where the crystal conducts best. That polarisation's ε₁ first rises through zero at 0.72 eV, but with an ε₂ of 59 that is too damped to count as a plasmon. The lowest zero that is sharp, or has little loss, is the plasmon at 17.78 eV.", "For light polarised along c, the ε₂ of the transitions between bands is already over 1 at 0.3 eV, the lowest energy that is looked at, so no onset is given. A clear window, in which it stays under 1 just above the plasmon, is looked for only where the plasmon lies under 5 eV.", "At 633 nm, by axis, ε is 6.2 + 39i across c and −5.7 + 38i along c. Depending on the polarisation, it reflects 62% across c and 66% along c, a contrast of 4 points.", "The absorption of a small sphere of it in water has no strong, clear peak between 0.5 and 5 eV, but rises to 46 μm² per μm³ by 5 eV. The sphere's plasmon needs ε₁ near −3.5 and a small ε₂.", "From 1.82 eV to 2.57 eV, ε₁ is negative for one polarisation and positive for another, and that is the widest of several such stretches. But to count as hyperbolic it has to be larger in size than ε₂ in both, and no such range is 0.05 eV wide. Within that stretch it comes nearest at 1.96 eV, where ε is 6.2 + 39i across c and −5.7 + 38i along c.", "The remaining notes are on the crystal's structure and ground state.", "The ground state's moments on uranium are the spins alone, without the orbital moments that spin–orbit coupling brings. The real moments on uranium, and their order, may be quite different, and in many such metals they vanish.", "Against the structure on which the magnetic orders were first compared, the lowest one's relaxation strains the crystal by up to 1.0% and shifts atoms by up to 0.07 Å."]}, "run_times": {"this_property": ["r²SCAN single point with independent-particle optics (12 atoms, 700 k-points, 131 empty bands, spin-polarised): 70 min on 16 vCPUs (AMD EPYC)."]}}